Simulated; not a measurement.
{"formula": "CsRb2PaS4", "space_group": "C2/m", "property": "spin–orbit splittings at the band edges", "method": {"name": "r²SCAN with spin–orbit coupling", "program": "dft", "known_error": "In our tests on 11 semiconductors with no atom heavier than tellurium, r²SCAN's split-off energies were typically 5% under the measured ones (in Carrier and Wei, arXiv:cond-mat/0403409), while its gaps are usually too narrow, and its spin splittings have had only one test against measurement (Sakano et al., arXiv:1205.3005)."}, "notes": ["The bands, and so the gap, were made self-consistent with spin–orbit coupling, with no atom moved.", "The crystal has an inversion, which with time reversal keeps every level twofold, so no band's spins are split.", "Coordinates of k are in the reciprocal axes of the conventional cell.", "The remaining notes are on the crystal's structure and ground state.", "Few compounds of Pa have been made, so a missing competing phase is likelier than usual.", "The gap in r²SCAN+rVV10 is typically 20 to 30% too narrow, by our tests.", "With spin–orbit coupling a gap in r²SCAN+rVV10 is usually too narrow, so it needn't be nearer the real one than the gap without."], "values": {"r²SCAN_gap_without_the_coupling_eV": 1.95, "r²SCAN_gap_with_the_coupling_eV": 1.69, "valence_top_at": "zone-boundary point k = (1, 0, −0.5)", "conduction_bottom_at": "near k = (0, 0.5, 0)", "valence_spin_splitting_meV": 0, "valence_spin_splitting_coefficient_α_eV_Å": 0, "conduction_spin_splitting_meV": 0, "conduction_spin_splitting_coefficient_α_eV_Å": 0}, "structure": {"cell": {"a": 14.873, "b": 4.214, "c": 8.31, "beta": 105.88}, "sites": [["Cs", "2a", 0, 0, 0], ["Rb", "4i", 0.2694, 0, 0.7605], ["Pa", "2d", 0, 0.5, 0.5], ["S", "4i", 0.0973, 0, 0.4186], ["S", "4i", 0.3888, 0, 0.2036]], "relaxed_in": "r²SCAN+rVV10", "starting_structure": "a calculated one from the Alexandria database"}, "ground_state": {"method": "r²SCAN+rVV10", "program": "dft", "energy_above_hull_meV_per_atom": 3, "magnetic_order": "none"}, "notes_on_the_results": {"notes": ["Without the coupling, the conduction edge at the zone-boundary point k = (0.5, 0.5, 0) has three levels within 196 meV. With it, the second pair of levels there lies 401 meV higher than the first, and the third 675 meV higher. The closest fit to one threefold level has a split-off energy of 516 meV. That doesn't count as a value, since they may be unrelated f levels of Pa.", "Without the coupling, the valence edge isn't a threefold level that lies clear of the other bands, so it gets no split-off energy."]}, "run_times": {"this_property": ["r²SCAN single point, 2 runs (8 atoms): 5 s (36 k-points) and 11 s (160 k-points) on 4 vCPUs (Intel Xeon).", "r²SCAN single point with band energies, 3 runs (8 atoms, 36 k-points): from 8 s (bands at 10 k-points) to 12 s (bands at 56 k-points) on 4 vCPUs, summing to 31 s.", "r²SCAN+SOC single point with band energies (8 atoms, 36 k-points, with a search for the band edges over many further k-points): 10 s on 16 vCPUs (AMD EPYC).", "Together these used 5.8 vCPU-minutes."]}}